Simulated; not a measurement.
{"formula": "Ra2TaMoO6", "space_group": "Fm-3m", "property": "relaxed structure and formation energy", "method": {"name": "r²SCAN+U (U = 2.7 eV on Mo)", "program": "dft", "known_error": "On oxides and halides with a U in our tests, it missed measured formation enthalpies by 0.03 eV per atom and volumes by 1% on average."}, "notes": ["A learned potential took the relaxation's first steps, and DFT finished it. No distortion of lower symmetry was looked for, except any that an order of spins or orbitals brings, so the crystal may be unstable against one.", "The values with spin–orbit coupling rest on a further run, with no atom moved and the spins started along c. All the others leave it out.", "The hull is built from a list of measured and predicted phases of these elements, in the same method. Most of those were relaxed by a learned potential and then loosely by DFT, which in a few left the potential's cell as it was.", "The energies of the metals with a U, and of O₂, F₂ and Cl₂, each have a shift that is fitted to measured formation enthalpies.", "The formation energy is relative to bcc Ra, bcc Ta, Mo's fitted energy and O₂'s fitted energy.", "Our list of phases has no other structure of this formula, so none was compared.", "Nearly all the compounds of Ra from which the hull is built are copies of like elements' compounds, so a missing competing phase is likelier than usual.", "Radium has no stable isotope, so this crystal is radioactive.", "Its gap is called direct or indirect in the zone of the magnetic cell, which is twice as large as the crystal's primitive cell and folds its bands.", "The gap in r²SCAN+U may be too narrow, but a U on Mo or W can also open a gap in a crystal that is really a metal.", "r²SCAN+U can choose the wrong magnetic order, or give one to a crystal that really has none."], "caution": "Some of these results are doubtful; see the notes after them.", "values": {"formation_energy_eV_per_atom": -3.014, "energy_above_hull_meV_per_atom": 0, "band_gap_eV": 2.08, "gap_is_direct": false, "least_direct_gap_eV": 2.53, "density_g_per_cm3": 9.5, "volume_Å3_per_atom": 14.42, "magnetic_order": "antiferromagnetic", "kind_of_order_is_decided_in_this_method": true, "net_moment_μB_per_formula_unit": 0.0, "formation_energy_with_spin_orbit_eV_per_atom": -3.011, "band_gap_with_spin_orbit_eV": 2.08, "dimensions_of_bonding": 3, "is_polar": false, "nearest_neighbours_Å": {"Ta–O": 2.01, "Mo–O": 2.16, "Ra–O": 2.94}, "neighbours": {"Ra": "12 O at 2.94 Å [RaO₁₂ cuboctahedron]", "Ta": "6 O at 2.01 Å [TaO₆ octahedron]", "Mo": "6 O at 2.16 Å [MoO₆ octahedron]", "O": "1 Ta at 2.01 Å, 1 Mo at 2.16 Å (Ta–O–Mo 180°) and 4 Ra at 2.94 Å"}, "shortest_distances_of_other_pairs_Å": {"Ra–Ta": 3.6, "Ra–Mo": 3.6}, "lowest_mixture_of_other_formulas": [{"formula": "Ra5Ta4O15", "space_group": "P-3m1", "share_of_atoms": 0.6, "formation_energy_eV_per_atom": -3.315, "structure_is_by_analogy": true}, {"formula": "RaMoO3", "space_group": "I4/mmm", "share_of_atoms": 0.375, "formation_energy_eV_per_atom": -2.531, "structure_is_by_analogy": true}, {"formula": "Mo", "share_of_atoms": 0.025}], "energy_above_that_mixture_meV_per_atom": -76}, "structure": {"cell": {"a": 8.325}, "sites": [["Ra", "8c", 0.25, 0.25, 0.25], ["Ta", "4a", 0, 0, 0], ["Mo", "4b", 0.5, 0.5, 0.5], ["O", "24e", 0.241, 0, 0]], "relaxed_in": "r²SCAN+U (U = 2.7 eV on Mo)", "before_relaxation": {"source": "a guess, made by putting other elements into another crystal's structure, with its cell estimated from like compounds, by learned potentials and a fit to DFT's volumes", "space_group": "Fm-3m", "cell": {"a": 8.231}, "sites": [["Ra", "8c", 0.25, 0.25, 0.25], ["Ta", "4a", 0, 0, 0], ["Mo", "4b", 0.5, 0.5, 0.5], ["O", "24e", 0.2454, 0, 0]]}}, "notes_on_the_results": {"notes": ["Through its 12 O, Ra shares faces with 6 Ra, 4 Ta and 4 Mo, and corners with 12 Ra. Through its 6 O, Ta shares faces with 8 Ra, and corners with 6 Mo. Through its 6 O, Mo shares faces with 8 Ra, and corners with 6 Ta.", "The relaxed crystal is itself among the listed phases, one built by analogy with a form of Ba₂TaMoO₆.", "The lowest calculated mixture of competing phases rests on the fitted energy of Mo, with which that metal's compounds are usually off by 0.1 eV for each of its atoms, and seldom by over 0.3. Alloys and other metal-rich compounds of Mo are left out in r²SCAN+U, and one of them might lower the mixture.", "Occupations of the d shells' natural orbitals, out of 1 for each spin, with U = 2.7 eV on Mo: Mo, majority 0.98, 0.97 × 2, 0.29 × 2 and minority 0.25 × 2, 0.12 × 3."]}, "run_times": {"relaxation_and_ground_state": ["The learned potential PET-MAD, first guess at the structure, which DFT may not use (10 atoms): 12 s on 4 vCPUs (AMD EPYC).", "r²SCAN+U single point, 7 runs: from 6 s (10 atoms, 4×4×4 k-mesh, light settings) to 44 s (20 atoms, 32 k-points, spin-polarised, light settings) on 4 vCPUs (Intel Xeon), summing to 3.3 min.", "r²SCAN+U single point (20 atoms, 150 k-points, spin-polarised): 25 s on 16 vCPUs (Intel Xeon).", "r²SCAN+U relaxation (10 atoms, 4×4×4 k-mesh, spin-polarised, 5 steps): 55 s on 4 vCPUs (Intel Xeon).", "r²SCAN+U relaxation (20 atoms, 36 k-points, spin-polarised, 5 steps): 70 s on 16 vCPUs (Intel Xeon).", "r²SCAN+U single point with band energies, 3 runs (20 atoms, 150 k-points, spin-polarised): from 23 s (bands at 18 k-points) to 38 s (bands at 66 k-points) on 16 vCPUs (Intel Xeon), summing to 89 s.", "r²SCAN+U single point with band energies (20 atoms, 36 k-points, bands at 12 k-points, spin-polarised): 64 s on 4 vCPUs (Intel Xeon).", "r²SCAN+U+SOC single point with band energies (20 atoms, 36 k-points, bands at 12 k-points): 3.2 min on 16 vCPUs (Intel Xeon).", "Together these used 2.0 vCPU-hours."]}}